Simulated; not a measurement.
{"formula": "Na4CuPd3O8", "space_group": "C2/m", "property": "effective masses", "method": {"name": "r²SCAN without spin–orbit coupling or phonons, as the bare bands' conductivity masses, averaged over each edge's carriers at 300 K", "program": "The DFT code and BoltzTraP2 26.3.1"}, "notes": ["A carrier's mass is the harmonic mean over directions.", "The distance to the next band is the least at one k-point, among the states within 0.1 eV of the edge.", "The masses are averaged over magnetic domains.", "The moments are held in their order, which a real crystal may have lost at 300 K. Another order, even of nearly the same energy, can halve or double a heavy mass.", "The calculated cell is nearly 4 copies of a smaller one. That folds the bands, so the next band can be the same one, brought from another wavevector.", "The remaining notes are on the crystal's structure and ground state.", "r²SCAN binds monovalent Cu in oxides too weakly against divalent Cu and the metal, by about 0.1 eV for each Cu atom in our test against measurement. So it makes Cu₂O unstable against CuO and Cu, though the real one is stable.", "r²SCAN can choose the wrong magnetic order, or give one to a crystal that really has none."], "caution": "Some of these results are doubtful; see the notes after them.", "structure": {"cell": {"a": 11.608, "b": 5.972, "c": 6.036, "beta": 118.28}, "sites": [["Na", "2a", 0, 0, 0], ["Na", "2b", 0, 0.5, 0], ["Na", "4f", 0.25, 0.25, 0.5], ["Cu", "2c", 0, 0, 0.5], ["Pd", "2d", 0, 0.5, 0.5], ["Pd", "4e", 0.25, 0.25, 0], ["O", "4i", 0.2187, 0, 0.1887], ["O", "4i", 0.2763, 0, 0.8047], ["O", "8j", 0.0541, 0.2442, 0.7484]], "relaxed_in": "r²SCAN", "starting_structure": "a calculated one from the Alexandria database"}, "values": {"electron_mass_mₑ": 5.8, "electron_masses_by_direction_mₑ": {"at 5° from the normal to the bc plane": 3.5, "at 5° from c": 6.3, "along b": 14}, "electron_density_of_states_mass_mₑ": 4.0, "effective_density_of_conduction_states_at_300_K_per_cm3": 2e+20, "distance_to_the_next_conduction_band_of_its_spin_eV": 0.0, "hole_mass_mₑ": 3.1, "hole_masses_by_direction_mₑ": {"at 28° from [101]": 1.6, "along b": 3.1, "at 11° from [10−1]": 23}, "hole_density_of_states_mass_mₑ": 4.1, "effective_density_of_valence_states_at_300_K_per_cm3": 2e+20, "distance_to_the_next_valence_band_of_its_spin_eV": 0.04}, "ground_state": {"method": "r²SCAN", "program": "dft", "energy_above_hull_meV_per_atom": 32, "magnetic_order": "antiferromagnetic"}, "notes_on_the_results": {"notes": ["The gap of these bands, 1.10 eV, is well under HSE06's, 2.24, but HSE06 can overstate the gaps of such compounds, so either may be the nearer.", "The remaining notes are on the crystal's structure and ground state.", "Without a U, the gap in r²SCAN of a compound with moments on an open d shell can be several times too narrow."], "on_the_method": {"known_error": "We have no test on magnets or on bands as narrow as its electrons' and holes', whose masses depend strongly on the functional, and whose real carriers often hop as small polarons."}}, "run_times": {"this_property": ["r²SCAN single point with band energies, 5 runs (32 atoms, 120 k-points, spin-polarised): from 2.5 min (bands at 74 k-points) to 6.4 min (bands at 320 k-points) on 16 vCPUs (Intel Xeon), summing to 22 min.", "BoltzTraP2, band interpolation and Boltzmann transport (32 atoms, 22 bands, 590 irreducible k-points): 10 s on 4 vCPUs (Intel Xeon).", "Together these used 5.8 vCPU-hours."]}}